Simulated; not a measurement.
{"formula": "AgAlCr4Te8", "space_group": "F-43m", "property": "band gap and magnetic moments under pressure", "method": {"name": "r²SCAN+rVV10, from cells of slightly less and more volume with the shape and atoms relaxed, at 0 K", "program": "dft", "known_error": "In our tests of r²SCAN on nine mostly stiff crystals without moments, the gap's dE/d ln V was on average 1.0 eV from the measured one and its dE/dP 7 meV per GPa, though a soft crystal's error per GPa can be many times that, and those tests say nothing of a magnet's slopes."}, "notes": ["The remaining notes are on the crystal's structure and ground state.", "r²SCAN+rVV10 can choose the wrong magnetic order, or give one to a crystal that really has none."], "caution": "Some of these results are doubtful; see the notes after them.", "structure": {"cell": {"a": 11.445}, "sites": [["Ag", "4a", 0, 0, 0], ["Al", "4c", 0.25, 0.25, 0.25], ["Cr", "16e", 0.6279, 0.6279, 0.6279], ["Te", "16e", 0.3837, 0.3837, 0.3837], ["Te", "16e", 0.8629, 0.8629, 0.8629]], "relaxed_in": "r²SCAN+rVV10", "starting_structure": "a calculated one, made by putting other elements into a structure from the Materials Project or the Crystallography Open Database and relaxing it with the learned potential PET-OMat"}, "values": {"gap_slope_with_pressure_meV_per_GPa": null, "gap_slope_with_log_volume_eV": null, "least_direct_gap_slope_with_log_volume_eV": 2.73, "log_moment_slope_with_log_volume": 0.62, "hydrostatic_bulk_modulus_GPa": 59.3}, "ground_state": {"method": "r²SCAN+rVV10", "program": "dft", "energy_above_hull_meV_per_atom": 0, "band_gap_eV": 0.12, "band_gap_with_spin_orbit_eV": 0.0, "magnetic_order": "ferromagnetic", "kind_of_order_is_decided_in_this_method": false}, "notes_on_the_results": {"notes": ["With 1% less and more volume (steps of 0.01 in ln V), and the shape and atoms relaxed, in the same magnetic order, the pressure changes by +0.61 and −0.58 GPa, which is a bulk modulus of 59.3 GPa.", "The r²SCAN+rVV10 gap changes by −27 meV when squeezed and by +22 meV when stretched. Those make no single slope. The squeezed side alone gives a dE/d ln V of 2.67 eV and the stretched side 2.16, and neither counts as a result.", "The least direct gap changes by −28 meV when squeezed and by +26 meV when stretched, so its dE/d ln V is 2.73 eV and its dE/dP is −46.1 meV per GPa.", "The integral of the spin density's size, which is 1.13 μB per atom, changes by −0.62% when squeezed and by +0.62% when stretched, so d ln m/d ln V is 0.62. The net moment changes by −0.001 and 0.000 μB per formula unit.", "Spin–orbit coupling closes the gap in r²SCAN+rVV10, so these values, which leave it out, may be far off.", "The remaining notes are on the crystal's structure and ground state.", "The magnetic order is undecided, since the lowest states are too close to rank with confidence.", "The gap depends on the order: in r²SCAN+rVV10 and on the same k-points, another state, with opposed spins and no net moment, has a gap that is 0.45 eV wider.", "Calculated moments can open a gap as narrow as this crystal's in one that is really a metal, as r²SCAN's do in TaSe₂, though a real gap may also be wider."]}, "run_times": {"this_property": ["r²SCAN+rVV10 relaxation in a fixed cell, 3 runs (14 atoms, 5×5×5 k-mesh, spin-polarised): from 27 s (3 steps) to 35 s (4 steps) on 16 vCPUs (AMD EPYC), summing to 96 s.", "r²SCAN+rVV10 single point with band energies, 3 runs (14 atoms, 5×5×5 k-mesh, spin-polarised): from 25 s (bands at 30 k-points) to 29 s (bands at 33 k-points) on 16 vCPUs (AMD EPYC), summing to 83 s.", "Together these used 48 vCPU-minutes."]}}